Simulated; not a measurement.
{"formula": "C9H16N3O2P", "space_group": "P2_1", "property": "refractive index and optical absorption", "method": {"name": "r²SCAN+rVV10 by independent particles, moved to HSE06's gap, without excitons, local fields, phonons or spin–orbit coupling", "program": "dft", "known_error": "In our tests on three crystals of molecules or rare-gas atoms the refractive index was 6 to 9% too high, partly because their relaxed cells are denser than the measured ones."}, "notes": ["The onsets rest on HSE06's gap, which is too narrow in such crystals, and leave out excitons, which lower a real edge and so take back much of that error, or reverse it. In our two tests, that gap lay 0.3 and 0.4 eV above the measured edge of absorption.", "Coordinates of k are in the reciprocal axes of the conventional cell.", "The remaining notes are on the crystal's structure and ground state.", "In a crystal of molecules, the gap in r²SCAN+rVV10 was typically 35 to 45% narrower than by G₀W₀ in our tests."], "structure": {"cell": {"a": 6.036, "b": 10.377, "c": 8.268, "beta": 99.9}, "sites": [["C", "2a", -0.0076, 0, 0.0954], ["C", "2a", 0.1368, 0.2013, 0.2213], ["C", "2a", 0.1363, 0.0338, 0.6275], ["C", "2a", 0.1581, 0.8411, 0.3809], ["C", "2a", 0.3256, 0.298, 0.2548], ["C", "2a", 0.3308, 0.8223, 0.0956], ["C", "2a", 0.3393, 0.0253, 0.5447], ["C", "2a", 0.3924, 0.0534, 0.1014], ["C", "2a", 0.468, 0.4219, 0.6583], ["H", "2a", -0.0153, 0.0564, 0.5393], ["H", "2a", 0.0203, 0.8608, 0.4461], ["H", "2a", 0.0538, 0.5002, 0.0392], ["H", "2a", 0.1528, 0.5334, 0.8551], ["H", "2a", 0.1078, 0.9426, 0.6872], ["H", "2a", 0.1644, 0.111, 0.7177], ["H", "2a", 0.22, 0.7443, 0.4171], ["H", "2a", 0.2674, 0.3806, 0.3168], ["H", "2a", 0.3083, 0.8243, 0.9617], ["H", "2a", 0.3725, 0.3307, 0.1395], ["H", "2a", 0.3523, 0.4995, 0.6132], ["H", "2a", 0.3744, 0.0491, 0.9672], ["H", "2a", 0.4118, 0.7315, 0.1393], ["H", "2a", 0.3896, 0.3278, 0.6279], ["H", "2a", 0.475, 0.2582, 0.3318], ["H", "2a", 0.483, 0.6264, 0.8531], ["P", "2a", 0.0488, 0.8291, 0.1566], ["O", "2a", 0.0482, 0.7241, 0.7394], ["O", "2a", 0.4997, 0.5996, 0.4168], ["N", "2a", 0.1759, 0.0901, 0.1445], ["N", "2a", 0.3395, 0.9335, 0.4282], ["N", "2a", 0.4746, 0.9291, 0.1647]], "relaxed_in": "r²SCAN+rVV10", "starting_structure": "a measured one from the Crystallography Open Database"}, "values": {"refractive_index_at_long_wavelengths": 1.7, "electronic_permittivity": 2.9, "refractive_index_at_589_nm": 1.73, "refractive_index_at_589_nm_by_polarisation": {"at 30° from c": 1.7, "at 20° from a": 1.74, "along b": 1.75}, "birefringence_at_long_wavelengths": 0.049, "birefringence_at_589_nm": 0.054, "abbe_number": 42, "onset_of_direct_absorption_at_1_per_μm_eV": 5.33, "onset_above_band_gap_eV": 0.14, "onset_of_direct_absorption_at_10_per_μm_eV": 5.75, "direct_absorption_at_589_nm_per_μm": 0, "efficiency_of_an_ideal_solar_cell_0.5_μm_thick_by_direct_absorption_percent": 0.0}, "ground_state": {"method": "r²SCAN+rVV10", "program": "dft", "energy_above_hull_meV_per_atom": 236, "magnetic_order": "none"}, "notes_on_the_results": {"notes": ["Every transition is moved up by 1.03 eV, which makes the least direct gap 5.30 eV, as in HSE06. The band gap in HSE06 is 5.19 eV, and without phonons nothing is absorbed between the two.", "The transition across r²SCAN+rVV10's least direct gap, at a point near k = (0.03, 0.11, −0.34), is weak: its Kane energy 2|p|²/m is 0.01 eV, as a mean over polarisations. The first transition at that point whose mean Kane energy is 1 eV or more lies 1.01 eV higher.", "Some polarisation reaches 1 per μm at 5.31 eV, and at 5.55 eV all of them do, a spread of 0.24 eV. The first polarisation lies at 27° from a and the last at 24° from c, 77° apart. In between, the strongest absorption falls back to 1.7 per μm, at 5.55 eV.", "Up to 12 eV, the mean ε₂, smoothed by 0.1 eV, has peaks of 3.5 at 6.5 eV and 1.6 at 8.7 eV."]}, "run_times": {"this_property": ["HSE06 single point with band energies (62 atoms, 12 k-points, bands at 8 k-points): 48 s on 16 vCPUs (AMD EPYC).", "r²SCAN+rVV10 single point with independent-particle optics (62 atoms, 36 k-points, 18-point k-mesh for the optics, 219 bands, k·p interpolation between the k-points): 33 s on 16 vCPUs (AMD EPYC).", "r²SCAN+rVV10 single point with independent-particle optics (62 atoms, 36 k-points, 1 k-point for the optics, 89 empty bands): 37 s on 16 vCPUs (AMD EPYC).", "Together these used 31 vCPU-minutes."]}}